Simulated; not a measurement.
{"formula": "Cs2Bi3", "space_group": "Fmmm", "property": "electric field gradients and quadrupole couplings", "method": {"name": "r²SCAN+rVV10", "program": "dft", "known_error": "In our tests on 74 crystals, 83 quadrupole couplings of various elements lay typically 10% from the measured ones, and within 25% four times in five, though small ones can be far off."}, "notes": ["The gradients are for atoms at rest. Vzz is the tensor's principal value of largest size. A coupling is the size of eQVzz/h, for the isotope's tabulated quadrupole moment Q (Stone, IAEA, INDC(NDS)-0833, 2021, and for Bi arXiv:2503.19488). A site's number counts its element's sites in the structure's order. The gradients are calculated with harder PAW data than usual, which can change the gradients at elements other than Bi by about a tenth.", "Spin–orbit coupling is left out, which can move the gradients at and beside Bi. In our tests it moved some heavy elements' by next to nothing, and Bi's in Bi₂Se₃ by over half."], "caution": "Some of these results are doubtful; see the notes after them.", "values": {"sites": {"Cs1": {"Vzz_1e21_V_per_m2": -6.97, "asymmetry": 0.87, "isotope": "133Cs", "quadrupole_coupling_size_MHz": 0.578, "highest_NQR_line_MHz": 0.114}, "Cs2": {"Vzz_1e21_V_per_m2": -6.49, "asymmetry": 0.33, "isotope": "133Cs", "quadrupole_coupling_size_MHz": 0.538, "highest_NQR_line_MHz": 0.114}, "Bi1": {"Vzz_1e21_V_per_m2": -67.5, "asymmetry": 0.33, "Vzz_axis": "along b", "isotope": "209Bi", "quadrupole_coupling_size_MHz": 689, "highest_NQR_line_MHz": 114}, "Bi2": {"Vzz_1e21_V_per_m2": -67.5, "asymmetry": 0.22, "Vzz_axis": "along b", "isotope": "209Bi", "quadrupole_coupling_size_MHz": 688, "highest_NQR_line_MHz": 114}}}, "structure": {"cell": {"a": 9.109, "b": 12.285, "c": 16.54}, "sites": [["Cs", "8f", 0.25, 0.25, 0.25], ["Cs", "8h", 0, 0.2258, 0], ["Bi", "8i", 0, 0, 0.1765], ["Bi", "16n", 0.287, 0, 0.0897]], "relaxed_in": "r²SCAN+rVV10", "starting_structure": "a calculated one, made by putting other elements into a structure from the Materials Project or the Crystallography Open Database and relaxing it with the learned potential PET-OMat"}, "ground_state": {"method": "r²SCAN+rVV10", "program": "dft", "energy_above_hull_meV_per_atom": 18, "magnetic_order": "none"}, "notes_on_the_results": {"notes": ["By Löwdin's projections, Bi1's p orbital along the axis of Vzz holds 1.34 electrons, and the two across it 1.00 each on average; Bi2's p orbital along the axis of Vzz holds 1.33 electrons, and the two across it 0.98 each on average. These counts move charge from anions to cations, so they compare only between sites with like neighbours, and to about 0.03 electron. In our tests such counts followed large changes of a gradient, but not always those of about 10%.", "At Cs1 and Cs2, a coarser mesh of k-points may change the gradient by up to a quarter, or by 0.04 × 10²¹ V/m² where it is small.", "Where the asymmetry is near 1, Vzz's sign and axis say little.", "The remaining notes are on the crystal's structure and ground state.", "The ground state's bands, in r²SCAN+rVV10, touch or overlap only slightly, and that functional can close a real gap.", "Spin–orbit coupling takes the ground state's density of states at the Fermi level from 0.05 to 0.07 per eV per atom."]}, "run_times": {"this_property": ["r²SCAN+rVV10 single point with electric field gradients, 2 runs (10 atoms, 800 eV cutoff): 67 s (392 k-points) and 2.7 min (972 k-points) on 16 vCPUs (Intel Xeon).", "r²SCAN+rVV10 single point (10 atoms, 192 k-points): 14 s on 16 vCPUs (AMD EPYC).", "Together these used 64 vCPU-minutes."]}}